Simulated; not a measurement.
{"conductor": "Mo (bcc)", "grain_boundary": "asymmetric 52.2° boundary (3 -4 0)/(2 -11 10) (Σ75)", "guest": "N", "series": ["One N atom in each repeat of the asymmetric 52.2° boundary (3 -4 0)/(2 -11 10) (Σ75) of Mo (bcc)"], "method_of_the_energies": "Plane-wave PAW DFT in our DFT code, at 0 K, without vibrations or spin–orbit coupling. The periodic cell has 296 atoms, and two boundaries about 16 Å apart, which an inversion makes alike. r²SCAN relaxed its atoms (to 0.015 eV/Å, on a coarser mesh, and without the program's test for saddles) and its third vector. The energies are single points on a mesh of 14 k-points in the whole zone, in a single layer along the normal, with a Gaussian smearing of 0.15 eV extrapolated to none, and with the search for lower electronic states on. Those in PBEsol and RPBE are on r²SCAN's structures, scaled evenly to each method's own bulk volume. The plane waves fade out smoothly around 540 eV in r²SCAN, 510 eV in PBEsol and 510 eV in RPBE. The segregation energy is the cost of moving the guest to the boundary from the perfect crystal, so a negative one favours the boundary. In the perfect crystal the guest has the lowest of 2 forms that r²SCAN relaxed, in holes that a learned potential proposed or in an atom's place. That cell is fixed, and has 144 sites and 64 k-points. Any of the host's atoms that are gained or lost count at the bulk's energy. The clean boundary has the same cutoffs and k-points.", "method_of_the_resistance": "Landauer transmission at zero bias between two semi-infinite perfect crystals, from plane-wave PAW DFT in our DFT code, in r²SCAN, PBEsol and LAK (the meta-GGA of Lebeda, Aschebrock and Kümmel), all on one structure. The junction's potential comes from a slab of 437 atoms, with about 15 Å or more of each crystal, k-points that span 38 Å or more, a Gaussian smearing of 0.1 eV and no search for lower electronic states. Each crystal's potential comes from a bulk run of its own. The plane waves fade out smoothly around 540 eV in r²SCAN, 510 eV in PBEsol and 570 eV in LAK. The conductance per area, G, is averaged over the electrons' energies at 300 K, with the atoms at rest, and is summed over 32 inequivalent k-points in r²SCAN, on a fixed mesh of 10×6. With G₁ and G₂ the perfect crystals' ballistic conductances, the specific resistance is 1/G − (1/G₁ + 1/G₂)/2, a formula that takes the arriving electrons' directions to be randomised. 1 fΩ m² is 10⁻¹⁵ Ω m². The junction is one boundary of the periodic cell, cut midway to the next on each side, and not relaxed again. The program's second, refined self-consistent run was left out.", "structure_found_by": "The clean boundary is the lowest that r²SCAN relaxed after a search on learned potentials. The learned potential PET-MAD relaxed one N atom in each of 250 of the boundary's holes, which gave 147 unlike sites that lie within 4 Å of its plane and beside a disturbed atom. This series takes that potential's three lowest, and others spread evenly over its ranks. This one was number 47 from the lowest, and r²SCAN relaxed it, with no annealing. The guests repeat with the cell.", "tests": "For three lone O and C atoms at such boundaries in Ru and Cu, finer meshes at the boundary changed the segregation energy by at most 0.025 eV (2.5%). A finer sum over k-points, with 15 Å of each crystal in place of 11, changed the added resistance by at most 3% of itself. Thicker grains weren't tested with a guest. Without one, grains about 1.7 times as thick changed the resistance by 7% in MoSi2, by 4% in Cu and by under 2% in seven other conductors. On 15 ordered grain boundaries in 11 conductors, 25 Å of each crystal in the slab changed the resistance by at most 0.5%. As a second code, SIESTA with TBtrans repeated 21 of our smaller general boundaries and faults in PBEsol, on the same structures and by the same formula. Of those, 9 had guests, and all were drawn at random. Our DFT code's whole resistance differed from SIESTA's by a median 0.9%, and by at most 19%.", "lab_check": "We found no usable measurement of what a known amount of an impurity adds to a boundary's resistance. On elemental metals' clean boundaries this method missed its lab check, as in earlier studies, since real polycrystals resisted up to several times as much. These energies haven't been compared with measurements.", "geometry": {"chosen": "At random, from the boundaries with unlike planes on the two sides that fit a small periodic cell, are turned by over 15° and lie over 10° from a symmetric one, leaving out those near Σ3 to Σ11. It stands for a general boundary, but isn't a draw from a real film's.", "lower grain": {"plane": "(3 -4 0)", "along_x": "[0 0 -1]"}, "upper grain": {"plane": "(2 -11 10)", "along_x": "[-1 -2 -2]"}, "disorientation_deg": 52.2, "that_smallest_equivalent_rotation's_axis_from_the_boundary's_normal_deg": 90, "sigma": 75, "largest_strain_of_either_grain_in_the_plane_percent": 0.0, "r²SCAN_lattice_constants_A": [3.151, 3.151, 3.151]}, "guests_per_nm2": 0.67, "segregation_energy_eV": {"r²SCAN": -1.37, "PBEsol": -1.42, "RPBE": -1.34}, "resistance": {"r²SCAN": {"specific_resistance_fOhm_m2": 1.0, "conductance_per_fOhm_m2": 0.5399, "perfect_crystal's_ballistic_conductance_per_fOhm_m2": {"lower grain": 1.19, "upper grain": 1.17}, "percent_of_channels_reflected": {"lower grain": 54.5, "upper grain": 53.8}, "percent_that_must_reflect_for_want_of_a_channel_at_the_same_wavevector_of_this_cell": {"lower grain": 6.0, "upper grain": 4.0}, "change_in_the_resistance_on_every_other_k_point_percent": 0.0}, "PBEsol": {"specific_resistance_fOhm_m2": 0.958, "conductance_per_fOhm_m2": 0.5615, "perfect_crystal's_ballistic_conductance_per_fOhm_m2": {"lower grain": 1.22, "upper grain": 1.21}, "percent_of_channels_reflected": {"lower grain": 54.2, "upper grain": 53.5}, "percent_that_must_reflect_for_want_of_a_channel_at_the_same_wavevector_of_this_cell": {"lower grain": 5.0, "upper grain": 4.0}, "change_in_the_resistance_on_every_other_k_point_percent": 0.0}, "LAK": {"specific_resistance_fOhm_m2": 1.06, "conductance_per_fOhm_m2": 0.5154, "perfect_crystal's_ballistic_conductance_per_fOhm_m2": {"lower grain": 1.15, "upper grain": 1.13}, "percent_of_channels_reflected": {"lower grain": 55.0, "upper grain": 54.3}, "percent_that_must_reflect_for_want_of_a_channel_at_the_same_wavevector_of_this_cell": {"lower grain": 6.0, "upper grain": 4.0}, "change_in_the_resistance_on_every_other_k_point_percent": 0.5}}, "its_range_across_methods_as_percent_of_their_mean": 10.1, "resistivity_that_one_such_boundary_across_a_line_every_10_nm_would_add_uOhm_cm": {"r²SCAN": 10.0, "PBEsol": 9.58, "LAK": 10.6}, "the_clean_boundary": {"r²SCAN_energy_J_m2": 2.03, "specific_resistance_fOhm_m2": {"r²SCAN": 0.945, "PBEsol": 0.906, "LAK": 0.999}}, "added_resistance": {"fOhm_m2": {"r²SCAN": 0.059, "PBEsol": 0.052, "LAK": 0.061}, "as_percent_of_the_clean": {"r²SCAN": 6.2, "PBEsol": 5.8, "LAK": 6.2}, "agreement": "Every method has the resistance rise.", "fOhm_m2_on_every_other_k_point": {"r²SCAN": 0.062, "PBEsol": 0.053, "LAK": 0.069}}, "the_boundary": {"about": "In r²SCAN, against the perfect crystal with as many atoms. An atom is disturbed if its dozen or so nearest neighbours lie, as a root mean square, over 0.27 Å from their places on either side. Those counts, the distances and the holes are of the host's atoms alone. A guest's neighbours reach to 1.25 times its shortest bond to another element, allowing for the atoms' sizes.", "guests": [{"height_over_the_boundary's_plane_A": -1.9, "neighbours_A": [["Mo", 2.04], ["Mo", 2.07], ["Mo", 2.09], ["Mo", 2.11], ["Mo", 2.13]], "Voronoi_volume_A3": 11.5, "Bader_charge_e": -1.45}], "the_guest_in_the_bulk": {"sort": "an added atom", "neighbours_A": [["Mo", 1.94], ["Mo", 1.94], ["Mo", 2.18], ["Mo", 2.18], ["Mo", 2.18], ["Mo", 2.18]], "Voronoi_volume_A3": 9.2, "Bader_charge_e": -1.55}, "farthest_that_a_host_atom_moved_A": 0.7, "with_the_guests": {"repeat's_area_A2": 148.9, "excess_volume_A3_per_A2": 0.27, "disturbed_atoms_per_nm2": 33.6, "thickness_of_their_layer_A": 7.4, "change_in_pairs_within_3.8_A_per_nm2": {"Mo–Mo": -9.4}, "shortest_distances_A": {"Mo–Mo": {"here": 2.39, "in_the_bulk": 2.73}}, "roomiest_hole's_distance_to_its_atoms_A": {"here": 2.24, "in_the_bulk": 1.76}}, "clean": {"repeat's_area_A2": 148.9, "excess_volume_A3_per_A2": 0.23, "disturbed_atoms_per_nm2": 31.6, "thickness_of_their_layer_A": 5.2, "change_in_pairs_within_3.8_A_per_nm2": {"Mo–Mo": -7.4}, "shortest_distances_A": {"Mo–Mo": {"here": 2.39, "in_the_bulk": 2.73}}, "roomiest_hole's_distance_to_its_atoms_A": {"here": 2.23, "in_the_bulk": 1.76}}}, "structure": {"repeat_in_the_plane_A": [[9.4523, 0.0, 0.0], [-3.1508, 15.7539, 0.0]], "lower_crystal": {"fills_the_heights_below_A": -0.158, "vectors_A": [[-3.1508, 0.0, 0.0], [0.0, -15.7539, 0.0], [1.5754, -2.2055, 0.3151]], "atoms_A": [["Mo", 4.726, 7.877, 0.0]]}, "atoms_between_A": [["Mo", 4.726, 7.881, -0.006], ["Mo", -1.575, 7.877, 0.0], ["Mo", 1.576, 7.873, 0.006], ["Mo", 6.327, 5.679, 0.293], ["Mo", 3.177, 5.68, 0.293], ["Mo", 0.029, 5.668, 0.308], ["Mo", 4.758, 3.476, 0.595], ["Mo", 7.914, 3.474, 0.598], ["Mo", 1.61, 3.467, 0.6], ["Mo", 3.17, 1.257, 0.911], ["Mo", 6.311, 1.265, 0.912], ["Mo", 0.018, 1.25, 0.926], ["Mo", -1.594, 14.804, 1.266], ["Mo", 4.695, 14.807, 1.279], ["Mo", 1.566, 14.811, 1.285], ["Mo", 6.258, 12.621, 1.598], ["Mo", -0.038, 12.611, 1.598], ["Mo", 3.105, 12.605, 1.615], ["Mo", -1.617, 10.395, 1.901], ["Mo", 4.687, 10.408, 1.912], ["Mo", 1.54, 10.391, 1.921], ["Mo", 0.009, 8.172, 2.209], ["Mo", 6.292, 8.178, 2.212], ["Mo", 3.157, 8.174, 2.224], ["Mo", 7.921, 5.984, 2.522], ["Mo", 4.762, 5.996, 2.529], ["Mo", 1.616, 5.967, 2.537], ["Mo", 6.364, 3.829, 2.78], ["Mo", 3.211, 3.816, 2.781], ["Mo", 0.064, 3.783, 2.819], ["Mo", 7.886, 1.589, 3.047], ["Mo", 4.757, 1.578, 3.076], ["Mo", 1.614, 1.573, 3.078], ["Mo", -0.031, 15.103, 3.498], ["Mo", 6.221, 15.099, 3.512], ["Mo", 3.07, 15.125, 3.548], ["Mo", -1.647, 12.926, 3.8], ["Mo", 4.605, 12.949, 3.815], ["Mo", 1.484, 12.962, 3.843], ["Mo", -0.074, 10.73, 4.068], ["Mo", 6.217, 10.744, 4.081], ["Mo", 3.077, 10.695, 4.099], ["Mo", -1.596, 8.469, 4.356], ["Mo", 1.621, 8.432, 4.415], ["Mo", 4.717, 8.486, 4.442], ["Mo", 6.396, 6.253, 4.783], ["Mo", 3.242, 6.272, 4.792], ["Mo", 0.088, 6.236, 4.812], ["Mo", 4.875, 4.124, 5.007], ["Mo", 8.029, 4.102, 5.019], ["Mo", 1.714, 4.075, 5.03], ["Mo", 6.403, 1.92, 5.124], ["Mo", 3.297, 1.923, 5.149], ["Mo", 0.092, 1.765, 5.19], ["N", 6.001, 15.454, 5.555], ["Mo", -1.415, 15.414, 5.681], ["Mo", 6.093, 13.413, 6.083], ["Mo", 2.909, 13.159, 6.102], ["Mo", -0.204, 13.17, 6.166], ["Mo", 1.42, 10.976, 6.215], ["Mo", -1.782, 11.056, 6.229], ["Mo", 4.588, 11.113, 6.231], ["Mo", -0.078, 8.765, 6.338], ["Mo", 1.289, 15.476, 6.421], ["Mo", 4.138, 15.443, 6.456], ["Mo", 6.28, 8.735, 6.483], ["Mo", 3.206, 8.739, 6.667], ["Mo", 4.974, 6.547, 7.133], ["Mo", -1.31, 6.572, 7.196], ["Mo", 3.49, 4.289, 7.235], ["Mo", 1.828, 6.375, 7.248], ["Mo", 0.311, 4.171, 7.259], ["Mo", 2.014, 1.922, 7.27], ["Mo", 8.169, 1.976, 7.282], ["Mo", 6.667, 4.405, 7.286], ["Mo", 5.177, 2.121, 7.302], ["Mo", 1.131, 8.813, 8.405], ["Mo", -1.562, 9.494, 8.441], ["Mo", 2.683, 11.081, 8.47], ["Mo", 6.805, 12.433, 8.473], ["Mo", 5.258, 10.187, 8.474], ["Mo", 0.001, 11.697, 8.523], ["Mo", 4.231, 13.261, 8.531], ["Mo", 1.55, 13.944, 8.605], ["Mo", -1.093, 14.713, 8.634], ["Mo", 5.724, 15.443, 8.905], ["Mo", 6.198, 0.381, 9.051], ["Mo", 3.507, 1.067, 9.247], ["Mo", 0.771, 1.941, 9.42], ["Mo", 7.599, 2.759, 9.513], ["Mo", 2.336, 4.131, 9.561], ["Mo", 4.981, 3.414, 9.588], ["Mo", -0.275, 4.95, 9.668], ["Mo", 3.967, 6.316, 9.713], ["Mo", 6.546, 5.64, 9.72], ["Mo", 1.421, 6.985, 10.125], ["Mo", -1.167, 7.747, 10.212], ["Mo", 5.661, 8.44, 10.244], ["Mo", 3.101, 9.235, 10.421], ["Mo", 0.469, 10.033, 10.602], ["Mo", -2.158, 10.748, 10.647], ["Mo", 4.678, 11.483, 10.695], ["Mo", 2.049, 12.239, 10.784], ["Mo", -0.603, 12.964, 10.818], ["Mo", 6.233, 13.69, 10.903], ["Mo", 3.588, 14.414, 11.026], ["Mo", 0.935, 15.123, 11.145], ["Mo", 1.45, 0.108, 11.284], ["Mo", 8.243, 0.84, 11.395], ["Mo", 5.605, 1.577, 11.508], ["Mo", 2.96, 2.312, 11.63], ["Mo", 0.332, 3.068, 11.741], ["Mo", 7.154, 3.811, 11.84], ["Mo", 4.519, 4.544, 11.888], ["Mo", 1.919, 5.256, 12.015], ["Mo", -0.715, 5.99, 12.147], ["Mo", 6.127, 6.722, 12.216], ["Mo", 3.536, 7.465, 12.344], ["Mo", 0.919, 8.203, 12.495], ["Mo", -1.706, 8.942, 12.588], ["Mo", 5.155, 9.678, 12.682], ["Mo", 2.552, 10.427, 12.79], ["Mo", -0.089, 11.177, 12.898], ["Mo", 6.735, 11.914, 12.977], ["Mo", 4.117, 12.637, 13.072], ["Mo", 1.475, 13.367, 13.169], ["Mo", -1.163, 14.106, 13.266], ["Mo", 5.655, 14.83, 13.374], ["Mo", 3.015, 15.558, 13.485], ["Mo", 3.533, 0.537, 13.596], ["Mo", 0.888, 1.268, 13.707], ["Mo", 7.704, 2.004, 13.815], ["Mo", 5.079, 2.74, 13.917], ["Mo", 2.459, 3.477, 14.02], ["Mo", -0.172, 4.214, 14.129], ["Mo", 6.648, 4.949, 14.231], ["Mo", 4.042, 5.684, 14.33], ["Mo", 1.427, 6.419, 14.45], ["Mo", -1.197, 7.154, 14.557], ["Mo", 5.641, 7.897, 14.664], ["Mo", 3.037, 8.636, 14.772], ["Mo", 0.416, 9.377, 14.881], ["Mo", 7.238, 10.114, 14.986], ["Mo", 4.623, 10.851, 15.087], ["Mo", 2.001, 11.589, 15.192], ["Mo", -0.63, 12.322, 15.293], ["Mo", 6.193, 13.055, 15.394], ["Mo", 3.561, 13.788, 15.496], ["Mo", 0.926, 14.518, 15.599], ["Mo", -1.71, 15.249, 15.708]], "upper_crystal": {"fills_the_heights_above_A": 15.76, "vectors_A": [[-9.4523, 0.0, 0.0], [3.1508, -15.7539, 0.0], [-2.6256, 0.7352, 0.105]], "atoms_A": [["Mo", 1.441, -0.505, 15.708]]}}, "run_times": ["relaxations of the guest in the boundary's holes, on the learned potential PET-MAD (296 atoms): 1,207 s on 32 vCPUs (AMD EPYC).", "r²SCAN relaxation of the boundary with its guest, in our DFT code (296 atoms): 1,338 s on 32 vCPUs (Intel Xeon).", "r²SCAN single points of the grains' perfect crystals, in our DFT code, 2 runs (1 atoms): 7 to 11 s each on one H200.", "r²SCAN relaxation of the clean boundary, in our DFT code (294 atoms): 13 s on one H200.", "relaxations of the guest in the perfect crystal's holes, on the learned potential PET-MAD (145 atoms): 68 s on 32 vCPUs (AMD EPYC).", "r²SCAN relaxation of the guest in the perfect crystal, in our DFT code, 2 runs (144 to 145 atoms): 19 to 27 s each on one H200.", "r²SCAN single point of the perfect supercell, in our DFT code, 2 runs (144 atoms): 8 to 79 s each on one H200.", "r²SCAN single point of the guest in the perfect crystal, in our DFT code (145 atoms): 93 s on one H200.", "PBEsol relaxation of the bulk, in our DFT code (1 atoms): 7 s on 16 vCPUs (AMD EPYC).", "PBEsol single point of the guest in the perfect crystal, in our DFT code (145 atoms): 67 s on one H200.", "PBEsol single point of the perfect supercell, in our DFT code (144 atoms): 38 s on one H200.", "RPBE relaxation of the bulk, in our DFT code (1 atoms): 9 s on 16 vCPUs (AMD EPYC).", "RPBE single point of the guest in the perfect crystal, in our DFT code (145 atoms): 68 s on one H200.", "RPBE single point of the perfect supercell, in our DFT code (144 atoms): 38 s on one H200.", "r²SCAN single point of the bicrystal with its guests, in our DFT code (296 atoms): 194 s on one H100.", "PBEsol single point of the bicrystal with its guests, in our DFT code (296 atoms): 94 s on one H100.", "PBEsol single points of the grains' perfect crystals, in our DFT code (1 atoms): 12 s on one H200.", "RPBE single point of the bicrystal with its guests, in our DFT code (296 atoms): 105 s on one H100.", "RPBE single points of the grains' perfect crystals, in our DFT code (1 atoms): 12 s on one H200.", "r²SCAN single point of the bicrystal, in our DFT code (294 atoms): 154 s on one H200.", "PBEsol single point of the bicrystal, in our DFT code (294 atoms): 83 s on one H200.", "RPBE single point of the bicrystal, in our DFT code (294 atoms): 97 s on one H100.", "r²SCAN transmission in our DFT code (437 atoms): 939 s on one H100.", "PBEsol transmission in our DFT code (437 atoms): 820 s on one H100.", "LAK transmission in our DFT code (437 atoms): 1,118 s on one H100.", "r²SCAN transmission in our DFT code (436 atoms): 521 s on one H200.", "PBEsol transmission in our DFT code (436 atoms): 451 s on one H200.", "LAK transmission in our DFT code (436 atoms): 591 s on one H200.", "r²SCAN relaxation of the boundary with its guests taken out again, in our DFT code (294 atoms): 934 s on 32 vCPUs (Intel Xeon)."]}